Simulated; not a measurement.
{"formula": "Ca3Al2Ge2", "space_group": "C2/m", "property": "orbital make-up of the electronic states", "method": {"name": "r²SCAN, with Löwdin's projections of the states", "program": "our DFT code", "known_error": "In our tests on 61 crystals, our DFT code and VASP agreed within 0.05 eV on a centre and 1 point on a share nine times in ten, but another choice of orbitals often changes a share by 10 to 60% of itself, and typically moves a centre by 0.1 eV, or by 0.3 for an early metal's d and 0.7 for a metal's p."}, "notes": ["Our DFT code projects the states on free atoms' orbitals, made orthogonal by Löwdin's method, and our own script averages over energy, so counts and shares are approximate.", "A shell's centre is the mean energy of the middle 80% of its filled states, over all its element's atoms, and its marks are the means around their 10% and 90% points. Its count includes its share of the bonds, so a formally empty shell has one too.", "Energies are from the Fermi level, and states are counted down to −17 eV. A shell may have gaps between its marks, so its centre is a mean and needn't be a level. Weight in a distant band can pull a mark far out, and the centre too.", "Densities of states are of both spins, and are converged to about 5%, except beside narrow peaks and in dips. Those at the Fermi level are averaged over about 0.1 eV, so beside a steep edge they take in its tail.", "The rest of the states lies in shells that aren't named, such as most elements' outer s, or in no orbital, as between the atoms. Most metals' empty p shells aren't projected on, so their neighbours' counts and shares take in part of that weight.", "The empty d shell of Ca is projected on for the shares, and not for the counts.", "The d shell of Ca is wide enough to take in part of the neighbours' states, so its weight at the Fermi level can be too high."], "caution": "The crystal's structure or ground state is in some doubt; see the notes after the results.", "values": {"filled_shells": {"Al 3p": {"electrons_per_atom": 2.7, "centre_eV": -2.46, "lower_mark_eV": -6.7, "upper_mark_eV": -0.6}, "Ge 4s": {"electrons_per_atom": 1.6, "centre_eV": -8.24, "lower_mark_eV": -9.7, "upper_mark_eV": -4.1}, "Ge 4p": {"electrons_per_atom": 3.6, "centre_eV": -2.08, "lower_mark_eV": -4.6, "upper_mark_eV": -0.7}}, "states_at_the_fermi_level_per_eV_per_atom": 0.31, "mean_states_per_eV_per_atom_in_ranges_from_the_fermi_level": {"−1.5 to 0 eV": 0.51, "−0.3 to 0 eV": 0.3, "0 to 0.3 eV": 0.33, "0 to 1.5 eV": 0.43}, "shares_at_the_fermi_level_percent": {"Ca 3d": 35, "Al 3p": 29, "Ge 4p": 27, "Ge 4s": 2, "the rest": 7}, "states_at_the_fermi_level_per_eV_per_atom_of_its_element": {"Ca 3d": 0.25, "Al 3p": 0.32, "Ge 4s": 0.018, "Ge 4p": 0.3}}, "structure": {"cell": {"a": 11.106, "b": 4.465, "c": 7.791, "beta": 114.75}, "sites": [["Ca", "2a", 0, 0, 0], ["Ca", "4i", 0.1762, 0, 0.6224], ["Al", "4i", 0.3102, 0, 0.0692], ["Ge", "4i", 0.4696, 0, 0.652]], "relaxed_in": "r²SCAN", "starting_structure": "a calculated one from the Alexandria database"}, "ground_state": {"method": "r²SCAN", "program": "our DFT code", "energy_above_hull_meV_per_atom": 85, "magnetic_order": "none"}, "notes_on_the_results": {"notes": ["Within 1.5 eV of the Fermi level the density of states, per eV and atom and averaged over about 0.1 eV, is highest (0.70) at −1.20 eV. Within 1.5 eV of the Fermi level it is lowest (0.29) at −0.15 eV.", "The remaining notes are on the crystal's structure and ground state.", "The crystal lies 85 meV per atom above another structure of this formula, one from the Materials Project in space group Immm."]}, "run_times": {"this_property": ["Our DFT code, r²SCAN single point with density of states, 2 runs (7 atoms, 9×9×9 k-mesh, 16×16×16 k-mesh for the density of states): 50 to 74 s each on 16 vCPUs (Intel Xeon).", "Of these, the runs added for the analysis of the shells (methods run: r²SCAN) used 13 vCPU-minutes.", "Of these, the runs added for the analysis of the Fermi level (methods run: r²SCAN) used 20 vCPU-minutes.", "A calculation may also rest on runs that weren't added for it."]}}